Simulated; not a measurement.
{"formula": "SnP3", "space_group": "R-3m", "property": "phonon-limited electrical resistivity", "method": {"name": "Harmonic phonons and their coupling to the electrons by linear response in r²SCAN, without spin–orbit coupling, and then the Boltzmann equation, whose result our own script scales to the converged plasma energy", "program": "dft", "known_error": "In our tests it gave 0.35 to 1.6 times the measured resistivities of 37 compounds, and typically 0.85 times."}, "notes": ["The mesh of phonons stands for a supercell 11 Å wide. The electrons' smearing of 0.4 eV, with which the phonons were calculated, can hide a weak charge-density wave. For the sums over the Fermi surface, the phonons and their coupling were interpolated onto a much denser mesh.", "The resistivity that is given without an axis is the inverse of the conductivity's mean over directions, the mean free path is a mean too, and the plasma energy a root mean square.", "In our tests on 20 superconductors, λ in r²SCAN was typically 1.5 times the value inferred from experiment."], "caution": "Some of these results are doubtful; see the notes after them.", "structure": {"cell": {"a": 7.401, "c": 10.769}, "sites": [["Sn", "6c", 0, 0, 0.2456], ["P", "18h", 0.1532, 0.8468, 0.5481]], "relaxed_in": "r²SCAN", "starting_structure": "a measured one from the Crystallography Open Database"}, "values": {"resistivity_300K_microohm_cm": 27, "resistivity_by_axis_300K_microohm_cm": {"a": 38, "c": 17}, "resistivity_rise_300K_percent_per_K": 0.38, "resistivity_77K_microohm_cm": 3.8, "resistivity_of_8nm_wire_along_best_of_three_axes_300K_microohm_cm": 38, "current_weighted_mean_free_path_300K_nm": 12, "drude_lifetime_300K_fs": 13, "electronic_thermal_conductivity_by_wiedemann_franz_300K_W_per_m_K": 27, "plasma_energy_eV": 3.7, "plasma_energy_by_axis_eV": {"a": 3.2, "c": 4.5}, "root_mean_square_fermi_speed_1e6_m_per_s": 0.72, "states_of_both_spins_at_fermi_level_per_eV_per_atom": 0.21, "electron_phonon_coupling_lambda": 0.36, "transport_electron_phonon_coupling": 0.34, "phonon_energy_below_which_half_of_the_transport_coupling_lies_meV": 18, "phonon_energy_below_which_half_of_the_resistivity_at_77K_lies_meV": 12}, "ground_state": {"method": "r²SCAN", "program": "dft", "energy_above_hull_meV_per_atom": 4, "magnetic_order": "none"}, "notes_on_the_results": {"notes": ["In μΩ cm, the resistivity is 1207 times the transport coupling, λ_tr, over the square of the plasma energy in eV, times 0.93 for how fully 300 K excites the phonons, and times 0.96 for the rest: the current favours the states that scatter least, and the bands change within kT of the Fermi level. The rise with temperature and the value at 77 K are by Ziman's formula, which at 77 K lay 10 to 80% above the full Boltzmann equation in our tests.", "The wire is a square one along c, the best of three directions at right angles, whose walls scatter every electron diffusely. Wires in other directions may differ: in our two tests on cubic metals, they gave up to 7% more in NiAl, and about twice as much in ReO₃.", "The mean free path isn't scaled to the converged plasma energy, and its convergence with the mesh for the Fermi surface wasn't checked. With an eighth of the points on the mesh for the Fermi surface, the resistivity comes out 2% higher, and the wire's differs by 1%. The full mesh's density of states is within 3% of the converged one. The phonons' own mesh wasn't refined."]}, "run_times": {"this_property": ["r²SCAN single point (8 atoms, 54 k-points): 3 s on 4 vCPUs (AMD EPYC).", "r²SCAN relaxation, 2 runs (8 atoms, 5 steps): 7 s (256 k-points) and 9 s (9×9×9 k-mesh) on 16 vCPUs (AMD EPYC).", "r²SCAN DFPT electron–phonon coupling with its ground state, Boltzmann resistivity and Eliashberg equations (8 atoms, 6×6×6 k-mesh, 2×2×2 q-mesh, 16×16×16 fine k- and q-mesh): 12 min on 16 vCPUs (AMD EPYC).", "Together these used 3.3 vCPU-hours."]}}